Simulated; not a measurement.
{"formula": "Na3Ag3ZnF8", "space_group": "R-3m", "property": "effective masses", "method": {"name": "r²SCAN without spin–orbit coupling or phonons, as the bare bands' conductivity masses, averaged over each edge's carriers at 300 K", "program": "The DFT code and BoltzTraP2 26.3.1", "known_error": "We have no test on bands as narrow as its holes', whose masses depend strongly on the functional, and whose real carriers often hop as small polarons, while in our tests the electrons' masses of 12 semiconductors were 8% off HSE06's."}, "notes": ["A carrier's mass is the harmonic mean over directions.", "The distance to the next band is the least at one k-point, among the states within 0.1 eV of the edge.", "The remaining notes are on the crystal's structure and ground state.", "r²SCAN puts Cu's and Ag's filled d levels too high, so such a compound's gap is typically 1 to 2 eV too narrow, and can close."], "structure": {"cell": {"a": 6.493, "c": 17.277}, "sites": [["Na", "9d", 0.5, 0, 0.5], ["Ag", "9e", 0.5, 0, 0], ["Zn", "3b", 0, 0, 0.5], ["F", "6c", 0, 0, 0.2388], ["F", "18h", 0.1489, 0.8511, 0.567]], "relaxed_in": "r²SCAN", "starting_structure": "a calculated one from the Alexandria database"}, "values": {"electron_mass_mₑ": 0.6, "electron_masses_by_direction_mₑ": {"in the ab plane": 0.63, "along c": 0.56}, "electron_density_of_states_mass_mₑ": 0.6, "effective_density_of_conduction_states_at_300_K_per_cm3": 1.2e+19, "conduction_bottom_at": "Γ", "distance_to_the_next_conduction_band_eV": 3.97, "hole_mass_mₑ": 13, "hole_masses_by_direction_mₑ": {"in the ab plane": 20, "along c": 8.1}, "hole_density_of_states_mass_mₑ": 20, "effective_density_of_valence_states_at_300_K_per_cm3": 2.3e+21, "valence_top_at": "Γ", "distance_to_the_next_valence_band_eV": 0.0}, "ground_state": {"method": "r²SCAN", "program": "dft", "energy_above_hull_meV_per_atom": 21, "magnetic_order": "none"}, "notes_on_the_results": {"notes": ["The remaining notes are on the crystal's structure and ground state.", "The crystal's relaxation began in space group C2/m with 15 atoms in the primitive cell, and ended within 0.03 Å of the higher symmetry of space group R-3m."]}, "run_times": {"this_property": ["r²SCAN single point with band energies, 5 runs (15 atoms, 48 k-points): from 7 s (bands at 119 k-points) to 19 s (bands at 320 k-points) on 16 vCPUs, summing to 58 s.", "BoltzTraP2, band interpolation and Boltzmann transport (15 atoms, 9 bands, 462 irreducible k-points): 9 s on 4 vCPUs (Intel Xeon).", "Together these used 16 vCPU-minutes."]}}